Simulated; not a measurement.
{"material": "YIn on Ge(111)", "family": "metallic compounds on silicon and germanium", "design": {"semiconductor": "Ge", "face": "(111)", "contact": "YIn"}, "name": "YIn on Ge(111)", "semiconductor": "Ge", "semiconductor_face": "(111)", "contact": "YIn", "contact_structure": "relaxed from COD 1539397", "contact_space_group": "Pm-3m", "spin": "none, so any magnetic order is left out", "terminating_element": null, "segregated_element": null, "method": "Periodic cells of alternating semiconductor and contact, each with two interfaces and its own orientation of the contact, which takes the strain. The learned potential PET-MAD chose each cell's endings and arrangement. Our DFT code then relaxed all but the semiconductor's middle in r²SCAN (PAW, 480 eV). A barrier joins r²SCAN's Fermi level to the bulk's HSE06 band edges through the electrostatic potential in that middle, with spin–orbit coupling in the valence edge. It and the interface energy are means of the cell's two interfaces. The interface energy is against the bulk semiconductor and the strained contact, whose strain energy is the learned potential's, at the chemical potentials given, which are in the middle of any range that is left free, and against the pure element for any added atoms. That with no reservoir has each cell at the potentials that favour it least, of those that the two crystals allow. A relaxation has settled once its forces are under 0.12 eV/Å and the next step promises under 0.03 eV, or once they are under 0.35 eV/Å and two steps have gained under 0.03 eV.", "check_against_measurements": {"summary": "This method failed its comparison with measurements on such contacts. Against published barriers of 12 compound contacts on Si and Ge, half of them sputtered nitrides and most with one reading, it was 0.30 eV off (root mean square). The difference between two contacts was 0.36 eV off, which is worse than the 0.26 eV of predicting none, and had the right sign in only 7 of 18 pairs that differ by 0.2 eV or more. Three of the nitrides, including the worst miss, had an amorphous layer at the interface, which the calculation lacks, but it fails without them too. SiGe and interface energies are unchecked. So these values are this method's, and aren't known to be a real contact's.", "properties": {}}, "known_limit": "In the comparison with measurements, six of the seven contacts on Ge whose electron barriers were calculated under 0.35 eV measure 0.49 to 0.60 eV. So a low calculated electron barrier on Ge, or a high one for holes, is probably not a real contact's.", "notes": ["every interface is clean and at 0 K; the search lets the outer 3 to 4 Å of each crystal mix, which for a reactive metal can take up most or all of the contact, as that may be only 11 Å thick", "the search is short and can miss the lowest arrangement, and the barriers have no image lowering or band bending", "the k-mesh is shifted to leave out the zone's centre, so states at a band's very edge aren't sampled; a negative barrier means that the Fermi level lies in the band, and its size is rough", "VASP supplied the band edges' small steps from the k-mesh to the true extrema, and the spin–orbit shift"], "caution": "Some of these results are doubtful; see the notes after them.", "electron_barrier_eV": 0.45, "hole_barrier_eV": 0.2, "hse06_band_gap_eV": 0.65, "interface_energy_J_per_m2": -0.29, "interface_energy_with_no_reservoir_J_per_m2": 0.1, "values_are": "means over the cells", "cells_without_a_result": 0, "barrier_standard_error_eV": 0.1, "barrier_standard_error_is": "from the 0.14 eV by which such a contact's cells usually scatter", "chemical_potentials_against_the_elements_eV": {"Ge": 0.0, "Y": -0.62, "In": -0.62}, "cells": [{"contact_face": "(111)", "contact_strains_percent": [0.0, 0.0], "area_angstrom2": 97.6, "formula": "Ge108In24Y31", "electron_barrier_eV": 0.5, "hole_barrier_eV": 0.16, "interface_energy_J_per_m2": -0.33, "k_mesh": [4, 4, 1], "largest_force_eV_per_angstrom": 0.062, "relaxation_settled": true, "thickest_mixed_layer_angstrom": 4.7, "contact_atoms": 55, "contact_atoms_over_3.6_angstrom_from_the_semiconductors": 21, "structure_from_the_learned_potential": {"lattice_angstrom": [[-2.007, 10.427, 0.0], [-8.027, -6.951, 0.0], [-3.234, -2.887, 40.31]], "species": ["In", "In", "In", "In", "In", "Y", "Y", "Ge", "In", "Ge", "In", "Y", "Y", "Y", "Ge", "Ge", "In", "Y", "Y", "Ge", "Ge", "Y", "Ge", "Ge", "Ge", "Ge", "Ge", "Ge", "Ge", "Y", "Y", "Ge", "Ge", "Ge", "Ge", "Ge", "Ge", "Ge", "Ge", "Ge", "Ge", "Ge", "Ge", "Ge", "Ge", "Ge", "Ge", "Ge", "Ge", "Ge", "Ge", "Ge", "Ge", "Ge", "Ge", "Ge", "Ge", "Ge", "Ge", "Ge", "Ge", "Ge", "Ge", "Ge", "Ge", "Ge", "Ge", "Ge", "Ge", "Ge", "Ge", "Ge", "Ge", "Ge", "Ge", "Ge", "Ge", "Ge", "Ge", "Ge", "Ge", "Ge", "Ge", "Ge", "Ge", "Ge", "Ge", "Ge", "Ge", "Ge", "Ge", "Ge", "Ge", "Ge", "Ge", "Ge", "Ge", "Ge", "Ge", "Ge", "Ge", "Ge", "Ge", "Ge", "Ge", "Ge", "Ge", "Ge", "Ge", "Ge", "Ge", "Ge", "Ge", "Ge", "Ge", "Ge", "Y", "Y", "Y", "Ge", "Y", "Ge", "Ge", "Y", "Ge", "Ge", "Ge", "In", "Ge", "Ge", "Ge", "Y", "In", "In", "In", "Y", "Ge", "Y", "Y", "In", "In", "In", "In", "Y", "Y", "Y", "Y", "In", "In", "In", "In", "Y", "Y", "Y", "Y", "In", "In", "In", "In", "Y", "Y", "Y", "Y"], "cartesian_positions_angstrom": [[-2.357, -1.988, -17.842], [-3.932, 3.306, -17.755], [-7.146, 0.178, -17.544], [-6.627, -5.132, -17.438], [-8.45, -3.031, -16.475], [-5.672, 5.721, -16.479], [-9.49, 2.441, -16.416], [-1.044, 1.299, -15.526], [-5.977, 2.305, -15.837], [-3.167, 7.128, -15.448], [-5.795, -2.337, -15.575], [-3.677, -0.056, -15.644], [-8.18, -0.331, -14.545], [-3.004, 3.692, -14.676], [-7.992, 2.634, -13.9], [-5.913, 4.442, -13.847], [-3.628, -3.102, -13.779], [-6.988, -4.967, -13.538], [-2.853, 8.85, -12.972], [-8.737, -2.767, -12.862], [-2.583, 0.798, -12.968], [-5.362, 1.824, -12.579], [-1.842, 6.216, -12.106], [-8.113, 1.097, -11.609], [-2.466, 2.902, -11.593], [-5.228, -4.099, -11.086], [-3.154, -2.532, -11.147], [-9.27, 3.385, -11.054], [-4.157, -0.323, -11.064], [-4.323, 5.161, -11.06], [-6.849, -1.611, -10.994], [-6.831, 3.787, -10.874], [-2.017, 3.402, -8.893], [-8.037, 0.022, -8.799], [-4.027, 7.0, -8.682], [-9.998, 3.462, -8.655], [-5.967, -3.51, -8.639], [-4.016, 0.002, -8.614], [-6.064, 3.492, -8.51], [-8.068, -2.328, -7.886], [-3.966, 4.623, -7.827], [-1.994, 1.155, -7.831], [-1.989, 8.09, -7.82], [-6.054, 1.128, -7.791], [-4.006, -2.311, -7.741], [-8.069, 4.648, -7.71], [-8.027, -2.317, -5.325], [-2.007, 8.11, -5.325], [-6.02, 1.158, -5.325], [-8.027, 4.634, -5.325], [-2.007, 1.158, -5.325], [-4.013, 4.634, -5.325], [-4.013, -2.317, -5.325], [-6.02, -1.158, -4.506], [-8.027, 2.317, -4.506], [-4.013, 2.317, -4.506], [-6.02, 5.793, -4.506], [-8.027, -4.634, -4.506], [-2.007, 5.793, -4.506], [-2.007, -1.158, -4.506], [-6.02, -1.158, -2.048], [-8.027, 2.317, -2.048], [-4.013, 2.317, -2.048], [-6.02, 5.793, -2.048], [-8.027, -4.634, -2.048], [-2.007, 5.793, -2.048], [-2.007, -1.158, -2.048], [-4.013, 0.0, -1.229], [-6.02, 3.476, -1.229], [-2.007, 3.476, -1.229], [-4.013, 6.951, -1.229], [-6.02, -3.476, -1.229], [-8.027, 0.0, -1.229], [-2.007, 10.427, -1.229], [-4.013, 0.0, 1.229], [-6.02, 3.476, 1.229], [-2.007, 3.476, 1.229], [-4.013, 6.951, 1.229], [-6.02, -3.476, 1.229], [-8.027, 0.0, 1.229], [0.0, 0.0, 1.229], [-2.007, 1.158, 2.048], [-4.013, 4.634, 2.048], [-8.027, -2.317, 2.048], [-2.007, 8.11, 2.048], [-4.013, -2.317, 2.048], [-6.02, 1.158, 2.048], [-8.027, 4.634, 2.048], [-2.007, 1.158, 4.506], [-4.013, 4.634, 4.506], [-8.027, -2.317, 4.506], [-2.007, 8.11, 4.506], [-4.013, -2.317, 4.506], [-6.02, 1.158, 4.506], [-8.027, 4.634, 4.506], [-8.027, -4.634, 5.325], [-2.007, 5.793, 5.325], [-6.02, -1.158, 5.325], [-8.027, 2.317, 5.325], [-2.007, -1.158, 5.325], [-4.013, 2.317, 5.325], [-6.02, 5.793, 5.325], [-6.065, -1.185, 7.754], [-2.039, 5.742, 7.795], [-3.997, 2.308, 7.76], [-8.094, 2.282, 7.809], [-1.939, -1.214, 7.815], [-5.984, 5.797, 7.813], [-8.086, -4.695, 7.78], [-4.001, -0.036, 8.535], [-6.043, 3.415, 8.629], [-8.058, -0.024, 8.732], [-2.018, 3.405, 8.749], [-6.095, -3.502, 8.646], [-3.966, 6.943, 8.867], [-1.988, 10.434, 8.824], [-5.832, 0.04, 10.774], [-2.228, 0.697, 10.746], [-1.398, 5.351, 10.92], [-6.615, -2.927, 11.112], [-5.917, 6.015, 10.977], [-6.307, 2.962, 11.079], [-2.483, 7.884, 11.771], [-9.018, 3.507, 11.815], [-4.016, 2.636, 11.968], [-8.529, -4.28, 12.126], [-3.815, -1.531, 12.222], [-7.845, 0.731, 12.978], [-1.569, -0.875, 13.185], [-3.682, 5.148, 12.665], [-6.098, -4.569, 13.161], [-6.295, -1.809, 13.998], [-4.282, 0.757, 13.98], [-1.356, 4.481, 14.032], [-3.475, -3.52, 14.25], [-5.893, 3.668, 14.159], [-8.598, 2.876, 14.727], [-0.808, 1.383, 14.873], [-2.325, 7.37, 14.876], [-7.255, 0.666, 16.08], [-3.18, 3.948, 16.173], [-5.981, -4.44, 16.113], [-2.64, -1.146, 15.984], [-8.287, -2.288, 17.058], [-4.34, 1.344, 17.08], [-8.768, 3.111, 17.545], [-5.031, 6.121, 17.316], [-2.001, 7.135, 18.132], [-5.922, 3.531, 19.026], [-1.172, 1.744, 18.245], [-5.155, -1.751, 17.671], [-6.131, -4.202, 19.359], [-2.287, -1.218, 19.126], [-6.919, 0.377, 19.38], [-2.774, 4.2, 19.601], [-7.959, -2.141, 21.008], [-3.891, 1.225, 20.349], [-8.445, 3.094, 20.689], [-5.124, 6.201, 20.638], [-5.374, 3.104, 22.388], [-2.155, 7.368, 21.277], [-4.818, -1.577, 21.83], [-0.845, 1.622, 21.525]]}, "structure_relaxed_in_r2scan": {"lattice_angstrom": [[-2.007, 10.427, 0.0], [-8.027, -6.951, 0.0], [-3.269, -2.932, 40.351]], "species": ["In", "In", "In", "In", "In", "Y", "Y", "Ge", "In", "Ge", "In", "Y", "Y", "Y", "Ge", "Ge", "In", "Y", "Y", "Ge", "Ge", "Y", "Ge", "Ge", "Ge", "Ge", "Ge", "Ge", "Ge", "Y", "Y", "Ge", "Ge", "Ge", "Ge", "Ge", "Ge", "Ge", "Ge", "Ge", "Ge", "Ge", "Ge", "Ge", "Ge", "Ge", "Ge", "Ge", "Ge", "Ge", "Ge", "Ge", "Ge", "Ge", "Ge", "Ge", "Ge", "Ge", "Ge", "Ge", "Ge", "Ge", "Ge", "Ge", "Ge", "Ge", "Ge", "Ge", "Ge", "Ge", "Ge", "Ge", "Ge", "Ge", "Ge", "Ge", "Ge", "Ge", "Ge", "Ge", "Ge", "Ge", "Ge", "Ge", "Ge", "Ge", "Ge", "Ge", "Ge", "Ge", "Ge", "Ge", "Ge", "Ge", "Ge", "Ge", "Ge", "Ge", "Ge", "Ge", "Ge", "Ge", "Ge", "Ge", "Ge", "Ge", "Ge", "Ge", "Ge", "Ge", "Ge", "Ge", "Ge", "Ge", "Ge", "Ge", "Y", "Y", "Y", "Ge", "Y", "Ge", "Ge", "Y", "Ge", "Ge", "Ge", "In", "Ge", "Ge", "Ge", "Y", "In", "In", "In", "Y", "Ge", "Y", "Y", "In", "In", "In", "In", "Y", "Y", "Y", "Y", "In", "In", "In", "In", "Y", "Y", "Y", "Y", "In", "In", "In", "In", "Y", "Y", "Y", "Y"], "cartesian_positions_angstrom": [[-2.408, -1.892, -17.881], [-3.988, 3.451, -17.88], [-7.363, 0.316, -17.711], [-6.666, -5.065, -17.494], [-8.486, -2.965, -16.575], [-5.706, 5.695, -16.465], [-9.465, 2.511, -16.398], [-0.993, 1.355, -15.62], [-5.812, 2.081, -15.902], [-3.23, 7.287, -15.505], [-5.796, -2.31, -15.557], [-3.4, -0.295, -15.33], [-8.227, -0.366, -14.656], [-2.995, 3.514, -14.752], [-7.892, 2.586, -13.956], [-5.774, 4.328, -13.93], [-3.68, -3.222, -13.702], [-6.891, -5.031, -13.573], [-2.828, 8.749, -12.908], [-8.74, -2.861, -12.982], [-2.622, 0.687, -12.671], [-5.394, 1.775, -12.499], [-1.785, 6.15, -12.14], [-8.108, 0.996, -11.585], [-2.438, 2.874, -11.555], [-5.197, -4.112, -11.036], [-3.094, -2.62, -11.04], [-9.215, 3.299, -11.035], [-4.256, -0.464, -11.014], [-4.297, 5.066, -11.064], [-7.006, -1.707, -10.966], [-6.804, 3.776, -10.83], [-2.021, 3.436, -8.901], [-8.02, 0.066, -8.8], [-4.051, 7.06, -8.663], [-9.996, 3.476, -8.647], [-5.965, -3.501, -8.602], [-4.029, 0.028, -8.596], [-6.09, 3.512, -8.477], [-8.071, -2.293, -7.889], [-3.99, 4.658, -7.845], [-1.994, 1.18, -7.844], [-1.974, 8.111, -7.814], [-6.051, 1.152, -7.772], [-4.03, -2.278, -7.727], [-8.074, 4.66, -7.696], [-8.027, -2.317, -5.325], [-2.007, 8.11, -5.325], [-6.02, 1.158, -5.325], [-8.027, 4.634, -5.325], [-2.007, 1.158, -5.325], [-4.013, 4.634, -5.325], [-4.013, -2.317, -5.325], [-6.02, -1.158, -4.506], [-8.027, 2.317, -4.506], [-4.013, 2.317, -4.506], [-6.02, 5.793, -4.506], [-8.027, -4.634, -4.506], [-2.007, 5.793, -4.506], [-2.007, -1.158, -4.506], [-6.02, -1.158, -2.048], [-8.027, 2.317, -2.048], [-4.013, 2.317, -2.048], [-6.02, 5.793, -2.048], [-8.027, -4.634, -2.048], [-2.007, 5.793, -2.048], [-2.007, -1.158, -2.048], [-4.013, 0.0, -1.229], [-6.02, 3.476, -1.229], [-2.007, 3.476, -1.229], [-4.013, 6.951, -1.229], [-6.02, -3.476, -1.229], [-8.027, 0.0, -1.229], [-2.007, 10.427, -1.229], [-4.013, 0.0, 1.229], [-6.02, 3.476, 1.229], [-2.007, 3.476, 1.229], [-4.013, 6.951, 1.229], [-6.02, -3.476, 1.229], [-8.027, 0.0, 1.229], [0.0, 0.0, 1.229], [-2.007, 1.158, 2.048], [-4.013, 4.634, 2.048], [-8.027, -2.317, 2.048], [-2.007, 8.11, 2.048], [-4.013, -2.317, 2.048], [-6.02, 1.158, 2.048], [-8.027, 4.634, 2.048], [-2.007, 1.158, 4.506], [-4.013, 4.634, 4.506], [-8.027, -2.317, 4.506], [-2.007, 8.11, 4.506], [-4.013, -2.317, 4.506], [-6.02, 1.158, 4.506], [-8.027, 4.634, 4.506], [-8.027, -4.634, 5.325], [-2.007, 5.793, 5.325], [-6.02, -1.158, 5.325], [-8.027, 2.317, 5.325], [-2.007, -1.158, 5.325], [-4.013, 2.317, 5.325], [-6.02, 5.793, 5.325], [-6.05, -1.16, 7.748], [-2.036, 5.73, 7.774], [-3.972, 2.314, 7.751], [-8.068, 2.289, 7.805], [-1.918, -1.227, 7.814], [-5.948, 5.803, 7.812], [-8.068, -4.684, 7.777], [-3.977, -0.032, 8.518], [-6.012, 3.412, 8.626], [-8.06, -0.017, 8.721], [-2.002, 3.389, 8.75], [-6.068, -3.48, 8.626], [-3.941, 6.934, 8.876], [-1.966, 10.443, 8.804], [-5.842, 0.018, 10.717], [-2.223, 0.552, 10.751], [-1.448, 5.364, 10.85], [-6.64, -2.932, 11.073], [-5.912, 6.006, 10.933], [-6.261, 2.94, 11.067], [-2.397, 7.864, 11.847], [-8.984, 3.482, 11.751], [-3.974, 2.598, 11.997], [-8.541, -4.3, 12.081], [-3.824, -1.505, 12.271], [-7.821, 0.714, 12.949], [-1.526, -0.922, 13.26], [-3.701, 5.112, 12.639], [-6.116, -4.599, 13.069], [-6.308, -1.866, 13.912], [-4.348, 0.751, 14.057], [-1.387, 4.428, 14.003], [-3.438, -3.476, 14.253], [-5.872, 3.716, 14.14], [-8.556, 2.852, 14.65], [-0.715, 1.381, 14.825], [-2.281, 7.294, 14.901], [-7.149, 0.693, 15.995], [-3.176, 3.97, 16.199], [-5.951, -4.424, 16.087], [-2.503, -1.096, 16.088], [-8.217, -2.278, 17.033], [-4.308, 1.351, 17.13], [-8.791, 3.095, 17.465], [-5.044, 6.217, 17.306], [-2.013, 7.125, 18.175], [-5.976, 3.548, 18.991], [-1.146, 1.76, 18.246], [-5.118, -1.735, 17.826], [-6.19, -4.302, 19.383], [-2.184, -1.173, 19.259], [-6.966, 0.43, 19.321], [-2.869, 4.14, 19.51], [-8.06, -2.12, 20.847], [-3.984, 1.188, 20.413], [-8.57, 3.078, 20.681], [-5.173, 6.198, 20.654], [-5.509, 3.142, 22.392], [-2.213, 7.309, 21.333], [-4.952, -1.606, 21.847], [-0.927, 1.722, 21.617]]}}, {"contact_face": "(111)", "contact_strains_percent": [0.0, 0.0], "area_angstrom2": 97.6, "formula": "Ge110In24Y32", "electron_barrier_eV": 0.41, "hole_barrier_eV": 0.25, "interface_energy_J_per_m2": -0.24, "rough_electron_barriers_at_the_semiconductors_upper_and_lower_faces_from_the_field_in_its_middle_eV": [0.22, 0.59], "k_mesh": [4, 4, 1], "largest_force_eV_per_angstrom": 0.073, "relaxation_settled": true, "thickest_mixed_layer_angstrom": 4.3, "contact_atoms": 56, "contact_atoms_over_3.6_angstrom_from_the_semiconductors": 27, "structure_from_the_learned_potential": {"lattice_angstrom": [[-2.007, 10.427, 0.0], [-8.027, -6.951, 0.0], [-4.431, 0.645, 40.836]], "species": ["In", "In", "In", "In", "Y", "Y", "Y", "Y", "In", "In", "In", "In", "Ge", "Y", "Ge", "Y", "Ge", "Y", "Y", "Ge", "Ge", "Ge", "Ge", "Ge", "Ge", "Ge", "Ge", "Ge", "Ge", "Y", "Ge", "Y", "Ge", "Ge", "Ge", "Ge", "Ge", "Ge", "Ge", "Ge", "Ge", "Ge", "Ge", "Ge", "Ge", "Ge", "Ge", "Ge", "Ge", "Ge", "Ge", "Ge", "Ge", "Ge", "Ge", "Ge", "Ge", "Ge", "Ge", "Ge", "Ge", "Ge", "Ge", "Ge", "Ge", "Ge", "Ge", "Ge", "Ge", "Ge", "Ge", "Ge", "Ge", "Ge", "Ge", "Ge", "Ge", "Ge", "Ge", "Ge", "Ge", "Ge", "Ge", "Ge", "Ge", "Ge", "Ge", "Ge", "Ge", "Ge", "Ge", "Ge", "Ge", "Ge", "Ge", "Ge", "Ge", "Ge", "Ge", "Ge", "Ge", "Ge", "Ge", "Ge", "Ge", "Ge", "Ge", "Ge", "Ge", "Ge", "Ge", "Ge", "Ge", "Ge", "Ge", "Ge", "Ge", "Ge", "Y", "Ge", "Ge", "Y", "Ge", "Ge", "Y", "Y", "Ge", "Ge", "Ge", "Ge", "Y", "Ge", "In", "Y", "In", "In", "In", "Ge", "Y", "Y", "Y", "Y", "In", "In", "In", "In", "Y", "Y", "Y", "Y", "In", "In", "In", "In", "Y", "Y", "Y", "Y", "In", "In", "In", "In", "Y", "Y", "Y", "Y"], "cartesian_positions_angstrom": [[-2.622, 3.209, -17.352], [-3.581, 8.361, -17.399], [-7.611, 5.289, -17.34], [-6.492, 0.112, -17.27], [-0.581, 0.794, -16.546], [-1.402, 6.096, -16.514], [-5.695, 3.167, -16.127], [-4.663, -2.258, -15.851], [-8.548, 2.065, -15.576], [-3.711, 0.814, -15.54], [-7.68, -3.381, -15.453], [-4.354, 5.994, -15.37], [-1.427, 0.713, -13.854], [-2.61, 3.495, -13.805], [-8.755, -1.22, -13.764], [-8.405, 4.728, -13.447], [-5.507, 3.927, -13.408], [-6.406, 0.617, -13.426], [-2.806, 8.245, -13.355], [-6.175, -2.439, -13.261], [-3.574, -0.734, -13.21], [-5.647, 7.117, -13.18], [-8.234, 2.406, -11.751], [-2.223, 5.895, -11.771], [-1.563, 1.789, -11.573], [-5.708, 2.623, -11.202], [-5.538, -4.014, -11.177], [-3.876, 0.764, -11.12], [-8.163, 0.12, -11.014], [-4.85, 5.426, -10.955], [-0.527, -0.406, -10.924], [-8.114, -2.727, -10.926], [-2.015, 3.445, -8.794], [-3.939, 7.03, -8.775], [-5.948, -3.457, -8.7], [-5.953, 3.455, -8.674], [-3.967, 0.018, -8.693], [-8.034, 0.019, -8.536], [-2.037, 10.406, -8.553], [-8.004, 4.623, -7.844], [-3.934, -2.31, -7.818], [-3.932, 4.69, -7.804], [-8.044, -2.345, -7.78], [-5.972, 1.146, -7.794], [-2.007, 1.202, -7.761], [-2.021, 8.109, -7.736], [-8.027, -2.317, -5.325], [-2.007, 8.11, -5.325], [-6.02, 1.158, -5.325], [-8.027, 4.634, -5.325], [-2.007, 1.158, -5.325], [-4.013, 4.634, -5.325], [-4.013, -2.317, -5.325], [-6.02, -1.158, -4.506], [-8.027, 2.317, -4.506], [-4.013, 2.317, -4.506], [-6.02, 5.793, -4.506], [-8.027, -4.634, -4.506], [-2.007, 5.793, -4.506], [-2.007, -1.158, -4.506], [-6.02, -1.158, -2.048], [-8.027, 2.317, -2.048], [-4.013, 2.317, -2.048], [-6.02, 5.793, -2.048], [-8.027, -4.634, -2.048], [-2.007, 5.793, -2.048], [-2.007, -1.158, -2.048], [-4.013, 0.0, -1.229], [-6.02, 3.476, -1.229], [-2.007, 3.476, -1.229], [-4.013, 6.951, -1.229], [-6.02, -3.476, -1.229], [-8.027, 0.0, -1.229], [-2.007, 10.427, -1.229], [-4.013, 0.0, 1.229], [-6.02, 3.476, 1.229], [-2.007, 3.476, 1.229], [-4.013, 6.951, 1.229], [-6.02, -3.476, 1.229], [-8.027, 0.0, 1.229], [0.0, 0.0, 1.229], [-2.007, 1.158, 2.048], [-4.013, 4.634, 2.048], [-8.027, -2.317, 2.048], [-2.007, 8.11, 2.048], [-4.013, -2.317, 2.048], [-6.02, 1.158, 2.048], [-8.027, 4.634, 2.048], [-2.007, 1.158, 4.506], [-4.013, 4.634, 4.506], [-8.027, -2.317, 4.506], [-2.007, 8.11, 4.506], [-4.013, -2.317, 4.506], [-6.02, 1.158, 4.506], [-8.027, 4.634, 4.506], [-8.027, -4.634, 5.325], [-2.007, 5.793, 5.325], [-6.02, -1.158, 5.325], [-8.027, 2.317, 5.325], [-2.007, -1.158, 5.325], [-4.013, 2.317, 5.325], [-6.02, 5.793, 5.325], [-6.05, -1.167, 7.762], [-7.993, -4.76, 7.742], [-8.166, 2.366, 7.75], [-1.921, -1.098, 7.784], [-4.059, 2.267, 7.811], [-6.027, 5.871, 7.836], [-1.976, 5.79, 7.847], [-6.121, 3.506, 8.566], [-1.969, 3.361, 8.612], [-4.024, -0.125, 8.661], [-6.127, -3.447, 8.682], [-7.953, 0.095, 8.692], [-3.97, 7.017, 8.74], [-0.013, 0.019, 8.948], [-1.23, 2.646, 10.892], [-7.078, 3.247, 10.874], [-4.261, 2.163, 10.907], [-7.193, -2.89, 10.944], [-4.124, -1.17, 10.977], [-1.839, 5.708, 10.939], [-7.167, 0.743, 11.046], [-3.781, 8.303, 11.032], [-6.12, 6.14, 11.119], [-9.722, 3.359, 12.066], [-3.958, 4.56, 12.699], [-3.335, 0.243, 12.895], [-6.559, -4.257, 12.978], [-8.806, 0.562, 13.009], [-6.178, -1.147, 13.131], [-3.483, 7.093, 13.23], [-6.669, 3.857, 13.605], [-1.752, 2.58, 13.662], [-4.254, -3.516, 14.448], [-4.894, 1.497, 14.765], [-8.884, -1.449, 15.0], [-0.109, 0.475, 15.192], [-2.383, -1.174, 15.186], [-8.107, 1.805, 15.492], [-4.043, 4.759, 15.596], [-6.992, -3.959, 15.893], [-6.174, -0.891, 16.603], [-2.063, 2.061, 16.83], [-2.691, 7.305, 17.019], [-6.873, 4.332, 17.09], [-9.956, 3.408, 18.101], [-5.923, 7.26, 17.743], [-9.007, -2.066, 18.124], [-5.053, 1.816, 17.901], [-6.752, -4.184, 19.093], [-2.962, -0.45, 18.772], [-8.042, 0.94, 18.811], [-4.102, 4.717, 18.949], [-2.944, 7.464, 20.23], [-7.01, 3.816, 20.265], [-1.905, 2.242, 20.167], [-5.971, -1.206, 19.992], [-9.95, 3.292, 21.463], [-6.034, 6.837, 20.997], [-8.952, -1.904, 21.446], [-4.9, 1.643, 21.084], [-3.968, 4.63, 22.218], [-7.904, 0.91, 22.188], [-2.996, -0.685, 22.08], [-6.979, -4.203, 22.307]]}, "structure_relaxed_in_r2scan": {"lattice_angstrom": [[-2.007, 10.427, 0.0], [-8.027, -6.951, 0.0], [-4.482, 0.6, 40.804]], "species": ["In", "In", "In", "In", "Y", "Y", "Y", "Y", "In", "In", "In", "In", "Ge", "Y", "Ge", "Y", "Ge", "Y", "Y", "Ge", "Ge", "Ge", "Ge", "Ge", "Ge", "Ge", "Ge", "Ge", "Ge", "Y", "Ge", "Y", "Ge", "Ge", "Ge", "Ge", "Ge", "Ge", "Ge", "Ge", "Ge", "Ge", "Ge", "Ge", "Ge", "Ge", "Ge", "Ge", "Ge", "Ge", "Ge", "Ge", "Ge", "Ge", "Ge", "Ge", "Ge", "Ge", "Ge", "Ge", "Ge", "Ge", "Ge", "Ge", "Ge", "Ge", "Ge", "Ge", "Ge", "Ge", "Ge", "Ge", "Ge", "Ge", "Ge", "Ge", "Ge", "Ge", "Ge", "Ge", "Ge", "Ge", "Ge", "Ge", "Ge", "Ge", "Ge", "Ge", "Ge", "Ge", "Ge", "Ge", "Ge", "Ge", "Ge", "Ge", "Ge", "Ge", "Ge", "Ge", "Ge", "Ge", "Ge", "Ge", "Ge", "Ge", "Ge", "Ge", "Ge", "Ge", "Ge", "Ge", "Ge", "Ge", "Ge", "Ge", "Ge", "Ge", "Y", "Ge", "Ge", "Y", "Ge", "Ge", "Y", "Y", "Ge", "Ge", "Ge", "Ge", "Y", "Ge", "In", "Y", "In", "In", "In", "Ge", "Y", "Y", "Y", "Y", "In", "In", "In", "In", "Y", "Y", "Y", "Y", "In", "In", "In", "In", "Y", "Y", "Y", "Y", "In", "In", "In", "In", "Y", "Y", "Y", "Y"], "cartesian_positions_angstrom": [[-2.531, 3.285, -17.372], [-3.621, 8.421, -17.462], [-7.65, 5.254, -17.343], [-6.453, 0.103, -17.269], [-0.581, 0.82, -16.459], [-1.399, 6.208, -16.516], [-5.648, 3.125, -16.159], [-4.604, -2.272, -15.799], [-8.514, 2.094, -15.534], [-3.674, 0.79, -15.484], [-7.66, -3.31, -15.403], [-4.328, 5.964, -15.402], [-1.371, 0.736, -13.791], [-2.565, 3.478, -13.824], [-8.826, -1.156, -13.785], [-8.34, 4.661, -13.395], [-5.45, 3.897, -13.389], [-6.426, 0.599, -13.388], [-2.786, 8.272, -13.246], [-6.052, -2.397, -13.202], [-3.542, -0.776, -13.138], [-5.585, 7.024, -13.138], [-8.308, 2.412, -11.632], [-2.237, 5.83, -11.78], [-1.668, 1.846, -11.514], [-5.826, 2.598, -11.168], [-5.543, -4.099, -11.128], [-3.935, 0.747, -11.085], [-8.195, 0.095, -11.012], [-4.824, 5.386, -10.871], [-0.648, -0.37, -10.879], [-8.101, -2.771, -10.949], [-2.024, 3.46, -8.791], [-3.943, 7.052, -8.765], [-5.951, -3.447, -8.694], [-5.958, 3.437, -8.631], [-3.956, 0.008, -8.663], [-8.042, 0.024, -8.553], [-2.035, 10.42, -8.54], [-8.006, 4.635, -7.852], [-3.938, -2.318, -7.809], [-3.924, 4.704, -7.804], [-8.06, -2.338, -7.79], [-5.968, 1.118, -7.793], [-1.998, 1.219, -7.753], [-2.014, 8.11, -7.735], [-8.027, -2.317, -5.325], [-2.007, 8.11, -5.325], [-6.02, 1.158, -5.325], [-8.027, 4.634, -5.325], [-2.007, 1.158, -5.325], [-4.013, 4.634, -5.325], [-4.013, -2.317, -5.325], [-6.02, -1.158, -4.506], [-8.027, 2.317, -4.506], [-4.013, 2.317, -4.506], [-6.02, 5.793, -4.506], [-8.027, -4.634, -4.506], [-2.007, 5.793, -4.506], [-2.007, -1.158, -4.506], [-6.02, -1.158, -2.048], [-8.027, 2.317, -2.048], [-4.013, 2.317, -2.048], [-6.02, 5.793, -2.048], [-8.027, -4.634, -2.048], [-2.007, 5.793, -2.048], [-2.007, -1.158, -2.048], [-4.013, 0.0, -1.229], [-6.02, 3.476, -1.229], [-2.007, 3.476, -1.229], [-4.013, 6.951, -1.229], [-6.02, -3.476, -1.229], [-8.027, 0.0, -1.229], [-2.007, 10.427, -1.229], [-4.013, 0.0, 1.229], [-6.02, 3.476, 1.229], [-2.007, 3.476, 1.229], [-4.013, 6.951, 1.229], [-6.02, -3.476, 1.229], [-8.027, 0.0, 1.229], [0.0, 0.0, 1.229], [-2.007, 1.158, 2.048], [-4.013, 4.634, 2.048], [-8.027, -2.317, 2.048], [-2.007, 8.11, 2.048], [-4.013, -2.317, 2.048], [-6.02, 1.158, 2.048], [-8.027, 4.634, 2.048], [-2.007, 1.158, 4.506], [-4.013, 4.634, 4.506], [-8.027, -2.317, 4.506], [-2.007, 8.11, 4.506], [-4.013, -2.317, 4.506], [-6.02, 1.158, 4.506], [-8.027, 4.634, 4.506], [-8.027, -4.634, 5.325], [-2.007, 5.793, 5.325], [-6.02, -1.158, 5.325], [-8.027, 2.317, 5.325], [-2.007, -1.158, 5.325], [-4.013, 2.317, 5.325], [-6.02, 5.793, 5.325], [-6.039, -1.154, 7.765], [-7.984, -4.755, 7.741], [-8.159, 2.346, 7.742], [-1.907, -1.095, 7.781], [-4.05, 2.288, 7.801], [-6.014, 5.856, 7.846], [-1.977, 5.785, 7.848], [-6.124, 3.489, 8.562], [-1.95, 3.359, 8.616], [-4.001, -0.111, 8.653], [-6.112, -3.442, 8.666], [-7.953, 0.08, 8.7], [-3.958, 7.022, 8.756], [0.019, 0.017, 8.926], [-1.166, 2.594, 10.885], [-6.945, 3.222, 10.892], [-4.155, 2.219, 10.855], [-7.155, -2.889, 10.939], [-4.102, -1.124, 10.997], [-1.792, 5.601, 10.972], [-7.149, 0.709, 11.041], [-3.764, 8.298, 10.998], [-6.115, 6.183, 11.109], [-9.647, 3.387, 11.944], [-3.974, 4.566, 12.713], [-3.363, 0.318, 12.894], [-6.571, -4.29, 12.984], [-8.817, 0.582, 12.983], [-6.152, -1.182, 13.114], [-3.521, 7.076, 13.177], [-6.651, 3.838, 13.596], [-1.714, 2.557, 13.662], [-4.26, -3.492, 14.485], [-4.893, 1.458, 14.829], [-8.895, -1.438, 14.926], [-0.061, 0.449, 15.126], [-2.368, -1.169, 15.114], [-8.06, 1.771, 15.475], [-4.047, 4.742, 15.593], [-7.021, -3.979, 15.909], [-6.116, -0.931, 16.583], [-2.105, 2.058, 16.826], [-2.696, 7.336, 16.973], [-6.884, 4.315, 17.092], [-9.985, 3.413, 18.025], [-5.926, 7.223, 17.719], [-8.985, -2.01, 17.999], [-5.102, 1.79, 17.935], [-6.814, -4.152, 19.121], [-2.978, -0.476, 18.783], [-8.088, 0.975, 18.838], [-4.092, 4.688, 18.936], [-3.026, 7.456, 20.189], [-7.018, 3.882, 20.234], [-1.951, 2.296, 20.106], [-5.983, -1.151, 20.003], [-10.025, 3.343, 21.307], [-6.103, 6.883, 21.004], [-8.964, -1.835, 21.329], [-4.936, 1.698, 21.158], [-3.963, 4.662, 22.248], [-7.987, 1.003, 22.202], [-3.024, -0.666, 22.095], [-7.079, -4.191, 22.302]]}}], "notes_on_the_results": {"notes": ["at electron barriers under 0.28 eV the Fermi level is inside r²SCAN's own conduction band, whose electrons may hold the barrier up", "in all of its cells the two crystals have mixed, so the interface isn't abrupt: the barrier there is that of the mixed layer found, and not of the contact's own crystal and face, and the interface energy includes the heat of that reaction, as far as this thin cell and short search let it go", "the search could add or remove atoms at the chemical potentials given, as if from a reservoir, and the interface energy includes what that gained; had the two crystals been their only source, with pure elements left over, the same cells would give 0.10 J/m², or less if those elements reacted in turn"]}, "run_times": ["structure search with the learned potential PET-MAD, 2 runs (163 to 166 atoms): 599 to 636 s each on 16 vCPUs (AMD EPYC).", "r²SCAN relaxation in our DFT code (163 atoms): 390 s on 16 vCPUs (Intel Xeon).", "r²SCAN single point in our DFT code (163 atoms): 1,034 s on 60 vCPUs (Intel Xeon).", "r²SCAN relaxation in our DFT code (166 atoms): 284 s on 60 vCPUs (Intel Xeon).", "r²SCAN single point in our DFT code (166 atoms): 222 s on 60 vCPUs (Intel Xeon)."]}